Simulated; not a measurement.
{"formula": "Rb2TeI6", "space_group": "Fm-3m", "property": "band gap", "method": {"name": "HSE06, without phonons or spin–orbit coupling, but for the values that name the coupling", "program": "dft", "known_error": "In our tests on 150 semiconductors to which it gave 1 to 4 eV, HSE06 missed the measured gap by 0.3 eV on average, and was up to about 1 eV too narrow in ionic ones."}, "notes": ["The change that spin–orbit coupling makes to the gap is from HSE06 made self-consistent with it.", "In our tests on 16 gaps under 4 eV, HSE06 with the coupling was 0.2 eV narrower than measured on average, and it can be 1 eV narrower in an ionic crystal."], "caution": "The crystal's structure or ground state is in some doubt; see the notes after the results.", "values": {"band_gap_eV": 1.71, "gap_type": "indirect", "valence_top_at": "X", "conduction_bottom_at": "L", "least_direct_gap_eV": 2.1, "least_direct_gap_at": "L", "band_gap_with_spin_orbit_eV": 1.49, "least_direct_gap_with_spin_orbit_eV": 1.81}, "measured": ["Measured on Rb2TeI6 (P4/mnc): optical gap 1.43 eV (optical)."], "structure": {"cell": {"a": 11.579}, "sites": [["Rb", "8c", 0.25, 0.25, 0.25], ["Te", "4a", 0, 0, 0], ["I", "24e", 0.2535, 0, 0]], "relaxed_in": "r²SCAN+rVV10", "starting_structure": "a calculated one from the Materials Cloud three-dimensional crystals database, as copied in the data set Massive Atomic Diversity"}, "ground_state": {"method": "r²SCAN+rVV10", "program": "dft", "energy_above_hull_meV_per_atom": 11, "band_gap_eV": 1.39, "band_gap_with_spin_orbit_eV": 1.17, "magnetic_order": "none"}, "notes_on_the_results": {"notes": ["The remaining notes are on the crystal's structure and ground state.", "The crystal lies 11 meV per atom above another structure of this formula, one built by analogy with a form of K₂TeI₆, in space group P2_1/c.", "Another structure of this formula, one from the Materials Project in space group P4/mnc, lies 9 meV per atom below the crystal."]}, "run_times": {"this_property": ["HSE06 single point, 2 runs (9 atoms): 8 s (2×2×2 k-mesh) and 18 s (4×4×4 k-mesh) on 16 vCPUs (AMD EPYC).", "HSE06+SOC single point (9 atoms, 2×2×2 k-mesh): 24 s on 16 vCPUs (AMD EPYC).", "Together these used 13 vCPU-minutes."]}}